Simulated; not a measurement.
{"formula": "HgZnSe2", "space_group": "Cm", "property": "Seebeck coefficient against doping and temperature", "of": {"carriers": "holes"}, "method": {"name": "Boltzmann equation at a constant relaxation time, on r²SCAN's bands with spin–orbit coupling and without rVV10", "program": "The DFT code and BoltzTraP2 26.3.1", "known_error": "In our tests on 18 doped crystals with gaps under 1 eV in r²SCAN, it missed 76 measured coefficients by 24 μV/K in the median, and nine in ten by under 100."}, "notes": ["BoltzTraP2 interpolated the bands from 292 k-points that symmetry leaves distinct, and misses further points near the edges by about 1 meV.", "The undoped values hang on the gap, and the coefficient above all on the assumption that electrons and holes have the same relaxation time. At 300 K they hold only for a perfect crystal, since a real one's defects can outnumber so few carriers.", "Each mass is that of one parabolic band with as many holes and the same conductivity or Seebeck coefficient. Those are of the holes alone, and count the undoped crystal's own among them.", "The values without an axis are for grains of all orientations side by side. In so low a symmetry the axes are the conductivity's principal ones, which are found anew at each doping and temperature.", "While one sign of carrier conducts, the coefficient depends on how the relaxation time changes with energy, and not on its length. The second set of values has scattering in proportion to the density of states, which in doped crystals missed measurements by more, nearly always falling short, and sometimes had the wrong sign.", "Doping only moves the Fermi level in the static crystal's bands, which is crude at 10²¹ per cm³. Phonon drag and polarons are left out, and whether the crystal can be so doped or so heated isn't calculated."], "caution": "Some of these results are doubtful; see the notes after them.", "structure": {"cell": {"a": 13.765, "b": 4.132, "c": 7.256, "beta": 99.46}, "sites": [["Hg", "2a", 0, 0, 0], ["Hg", "2a", 0.2434, 0, 0.7274], ["Zn", "2a", 0.4919, 0, 0.4795], ["Zn", "2a", 0.7481, 0, 0.2386], ["Se", "2a", 0.1958, 0, 0.0671], ["Se", "2a", 0.4384, 0, 0.7828], ["Se", "2a", 0.6714, 0, 0.5196], ["Se", "2a", 0.9282, 0, 0.3168]], "relaxed_in": "r²SCAN+rVV10", "starting_structure": "a calculated one from the Alexandria database"}, "values": {"net_doping_per_cm3": [1e+18, 1e+19, 1e+20, 1e+21], "seebeck_coefficient_microvolt_per_K": {"300 K": [418, 236, 114, 46], "600 K": [186, 366, 203, 87], "900 K": [-125, 272, 266, 121]}, "seebeck_coefficient_with_scattering_by_density_of_states_microvolt_per_K": {"300 K": [298, 127, 42, 11], "600 K": [-338, 53, 97, 30], "900 K": [-183, -260, 47, 50]}, "seebeck_coefficient_by_axis_microvolt_per_K": {"best conducting": {"300 K": [398, 216, 96, 45], "600 K": [270, 343, 183, 85], "900 K": [-77, 301, 250, 119]}, "second": {"300 K": [459, 272, 123, 46], "600 K": [157, 383, 211, 83], "900 K": [-161, 258, 268, 117]}, "third": {"300 K": [476, 298, 160, 50], "600 K": [36, 417, 245, 96], "900 K": [-148, 227, 299, 130]}}, "conductivity_over_relaxation_time_1e18_per_ohm_m_s": {"300 K": [0.06, 0.55, 4.0, 31], "600 K": [0.072, 0.42, 3.7, 30], "900 K": [0.48, 0.47, 3.4, 29]}, "conductivity_over_relaxation_time_by_axis_1e18_per_ohm_m_s": {"best conducting": {"300 K": [0.13, 1.1, 6.7, 41], "600 K": [0.11, 0.72, 5.9, 40], "900 K": [0.56, 0.68, 5.1, 39]}, "second": {"300 K": [0.037, 0.36, 3.4, 28], "600 K": [0.06, 0.33, 3.2, 27], "900 K": [0.46, 0.4, 2.9, 25]}, "third": {"300 K": [0.017, 0.17, 2.0, 24], "600 K": [0.049, 0.21, 2.2, 24], "900 K": [0.43, 0.33, 2.3, 23]}}, "undoped_seebeck_coefficient_microvolt_per_K": {"300 K": -435, "600 K": -231, "900 K": -159}, "undoped_seebeck_coefficient_with_scattering_by_density_of_states_microvolt_per_K": {"300 K": -536, "600 K": -253, "900 K": -163}, "undoped_seebeck_coefficient_by_axis_microvolt_per_K": {"best conducting": {"300 K": -310, "600 K": -182, "900 K": -125}, "second": {"300 K": -546, "600 K": -272, "900 K": -185}, "third": {"300 K": -491, "600 K": -250, "900 K": -174}}, "undoped_conductivity_over_relaxation_time_1e18_per_ohm_m_s": {"300 K": 0.0016, "600 K": 0.11, "900 K": 0.58}, "undoped_conductivity_over_relaxation_time_by_axis_1e18_per_ohm_m_s": {"best conducting": {"300 K": 0.0019, "600 K": 0.13, "900 K": 0.65}, "second": {"300 K": 0.0015, "600 K": 0.11, "900 K": 0.57}, "third": {"300 K": 0.0013, "600 K": 0.1, "900 K": 0.52}}, "undoped_carriers_of_each_sign_per_cm3": {"300 K": 2800000000000000.0, "600 K": 2.6e+17, "900 K": 1.7e+18}, "fermi_level_below_the_valence_band_top_eV": {"300 K": [-0.05, 0.01, 0.1, 0.31], "600 K": [-0.19, -0.07, 0.07, 0.3], "900 K": [-0.3, -0.18, 0.01, 0.28]}, "conductivity_mass_in_electron_masses": {"300 K": [0.47, 0.51, 0.7, 0.91], "600 K": [0.67, 0.68, 0.75, 0.94], "900 K": [0.78, 0.79, 0.83, 0.98]}, "seebeck_mass_in_electron_masses": {"300 K": [0.56, 0.61, 0.91, 1.6], "600 K": [0.88, 0.91, 1.1, 1.5], "900 K": [1.1, 1.1, 1.2, 1.5]}, "highest_power_factor_over_relaxation_time_1e10_W_per_m_K2_s": {"300 K": 6.7, "600 K": 23, "900 K": 42}, "doping_at_that_power_factor_per_cm3": {"300 K": 1e+21, "600 K": 9e+20, "900 K": 1e+21}, "seebeck_coefficient_at_that_power_factor_microvolt_per_K": {"300 K": 46, "600 K": 90, "900 K": 121}, "with_a_coefficient_of_at_least_100_microvolt_per_K": {"highest_power_factor_over_relaxation_time_1e10_W_per_m_K2_s": {"300 K": 5.6, "600 K": 23}, "doping_at_that_power_factor_per_cm3": {"300 K": 1e+20, "600 K": 7e+20}, "seebeck_coefficient_at_that_power_factor_microvolt_per_K": {"300 K": 100, "600 K": 101}}, "gap_of_these_bands_eV": 0.33}, "ground_state": {"method": "r²SCAN+rVV10", "program": "dft", "energy_above_hull_meV_per_atom": 23, "magnetic_order": "none"}, "notes_on_the_results": {"notes": ["The undoped crystal's own electrons and holes change the coefficient by 10 μV/K or more up to 10¹⁸ per cm³ at 600 K and up to 10¹⁹ at 900 K, and the second set's often at heavier doping and lower temperature too. Those values, of which some even have their sign reversed, hang on the gap, and on giving electrons and holes the same relaxation time. r²SCAN usually makes a gap too narrow. HSE06 gives these bands a gap of 0.84 eV.", "The bands have a gap of 0.33 eV, against a gap of 0.40 eV without spin–orbit coupling.", "Within 0.3 eV of their top, the valence bands have maxima at Γ (one valley) and at Γ (one valley, 0.10 eV lower).", "The highest power factor is sought among the dopings of 10¹⁷ to 10²¹ per cm³ that give the coefficient the carriers' own sign, and leave the Fermi level within 0.5 eV of the gap. At 300 and 900 K it is still rising at one of those limits. At 300 and 600 K its coefficient is under 100 μV/K in size, so the carriers' own conduction of heat would leave a poor thermoelectric.", "The remaining notes are on the crystal's structure and ground state.", "Another structure of this formula, one from Alexandria in space group I-42d, lies 6 meV per atom below the crystal.", "In r²SCAN+rVV10, a gap as narrow as this crystal's is often half the real one, or less."]}, "run_times": {"this_property": ["r²SCAN single point, 2 runs (8 atoms): 9 s (48 k-points) and 33 s (200 k-points) on 4 vCPUs (AMD EPYC).", "r²SCAN single point with band energies (8 atoms, 120 k-points, bands at 193 k-points): 20 s on 16 vCPUs (AMD EPYC).", "r²SCAN single point with band energies, 3 runs (8 atoms, 120 k-points): from 18 s (bands at 1 k-point) to 26 s (bands at 16 k-points) on 4 vCPUs (AMD EPYC), summing to 63 s.", "r²SCAN+SOC single point with band energies, 4 runs (8 atoms, 96 k-points): from 21 s (bands at 33 k-points) to 49 s (bands at 132 k-points) on 16 vCPUs (AMD EPYC), summing to 2.4 min.", "BoltzTraP2, band interpolation and Boltzmann transport (8 atoms, 12 bands, 292 irreducible k-points): 26 s on 4 vCPUs (AMD EPYC).", "BoltzTraP2, band interpolation and search for valleys (8 atoms, 12 bands, 292 irreducible k-points): 21 s on 4 vCPUs (AMD EPYC).", "Together these used 53 vCPU-minutes."]}}